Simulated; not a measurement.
{"material": "amorphous SiO₂/largely crystalline HfO₂ with an oxide layer of 75% Al and 25% Ti", "family": "dipole layers between amorphous silica and largely crystalline hafnia", "design": {"dopant": "Al", "codopant": "Ti", "share": 25}, "added_cations_1e14_per_cm2": {"Al": 5.44, "Ti": 1.81}, "method": "Learned potentials made this structure. NEP89 quenched the two films, and PET-MAD relaxed them, and then, with every mass set to 25 u, melted the middle of the stack at 5000 K, held it at 3200 K for 4.5 ps, cooled it to 1400 K in 9 ps and then to 100 K, and relaxed it. r²SCAN at 500 eV (PAW, Γ point, dipole correction) then relaxed it for up to 12 steps, towards 0.12 eV/Å. Atoms tagged 0 stayed where the potentials put them, and those tagged 2 moved as one body. The undoped stacks' and crystalline oxides' values were calculated beforehand in the DFT code, with the same PAW files. A threshold shift is the vacuum step of a blank, which is the same stack with a layer of HfO₂, less this stack's.", "check_against_measurements": "This method missed its check: for six elements, differences between mean shifts were 0.32 V off, where 0.25 was allowed and predicting no change gives 0.44. That supports a large change's direction, and not its size. The other quantities are unchecked. Measured with Al alone, in other stacks: +40 mV for each 10¹⁴/cm² (Suarez-Segovia et al., IEEE Electron Device Letters), and +0.12 V for 0.56 nm of its oxide (Zheng et al., IEEE Transactions on Electron Devices, 2022). Measured with Ti alone, in other stacks: about +0.25 V for 1 nm of its oxide (Maeng et al., Applied Physics Letters 96, 082905, 2010).", "limits": "There is no silicon channel, gate metal or fixed charge, and the layer was put at the interface by hand. The potentials have no explicit long-range electrostatics. PET-MAD's energies favour large dipoles more than r²SCAN's do, so it probably exaggerates differences between layers. The slab's free faces can set its gap. The melt's height is fixed by an assumed volume for each oxide, which the added thickness mostly repeats.", "note": "This is one small glass. Its step scatters from glass to glass by 0.6 to 1.2 V, depending on the layer, so only the mean of many is a prediction. A state's shares are as the DFT code divides it among the atoms, and another division would give other shares.", "zero_of_the_shifts": "The blank only adds HfO₂ to HfO₂, which should shift nothing, yet its vacuum step lies 0.26 ± 0.05 V from that of the stack with no layer, for an unknown cause. So the zero of these shifts is unsure by about that much, and those from the blank were mostly more negative than the measured ones.", "threshold_shift_of_all_cells_V": {"mean": 0.167, "standard_error": 0.069, "cells": 128, "mean_from_the_stack_with_no_layer": 0.431}, "r2SCAN": {"vacuum_step_hafnia_less_silica_eV": -2.282, "slab_gap_eV": 3.293, "highest_filled_state_shares": {"O": 0.95, "Si": 0.02, "Hf": 0.0, "Al": 0.02, "Ti": 0.0}, "lowest_empty_state_shares": {"O": 0.23, "Si": 0.0, "Hf": 0.05, "Al": 0.0, "Ti": 0.71}, "threshold_shift_V": 1.515, "largest_force_left_eV_per_angstrom": 0.066, "dopants": {"Al": {"effective_coordination_number": 4.12, "oxygen_bond_angstrom": 1.791, "share_of_its_oxygens_on_Si": 0.33, "share_of_its_oxygens_on_Hf": 0.67}, "Ti": {"effective_coordination_number": 5.08, "oxygen_bond_angstrom": 1.927, "share_of_its_oxygens_on_Si": 0.18, "share_of_its_oxygens_on_Hf": 0.91}}, "Si_O_Si_bridges": 40, "oxygens_on_one_Si": 16, "O_O_bonds": 0}, "structure_from_the_learned_potentials": {"cell_angstrom": [10.5, 10.5, 29.0], "elements": "O Si Si O O Si Si O O Si O O O O O O Si Si O O O O O Si O O O O O Si O O Si Si Si O O O O O Si O Si O O Si O Si O O O O O O Si Si Si O Si O Si O O O O O Si Si Si O O O O O Hf O O O O O Hf O Hf O Hf O O O O Hf O O O O O Hf O Hf Hf O Hf O O Hf Hf O O O O Hf O O Hf O O Hf Hf O Hf Hf O Hf Hf O O O Hf O O O O Hf O Hf O O Hf Hf O O O O O O O O Al O O O Al Ti Al O O Al O O Al O O Al Ti O O", "tags": "100010010110110111110011000011111010011100101100100110011100101100100111222212212121221211222221122221211212112212211212111111212112211222111111111111111111111111111", "positions_angstrom": [[0.897, 2.343, 10.878], [0.858, 0.258, 6.788], [0.683, 7.931, 6.44], [0.767, 7.976, 8.07], [8.42, 3.852, 13.725], [5.648, 7.048, 6.695], [1.409, 3.101, 6.853], [4.342, 5.362, 12.822], [6.904, 7.275, 5.642], [1.031, 8.493, 16.805], [9.094, 7.203, 14.023], [8.52, 2.298, 8.316], [2.42, 0.66, 12.517], [4.945, 0.066, 11.57], [2.857, 6.079, 8.16], [0.822, 8.148, 15.248], [1.431, 7.418, 11.227], [3.805, 1.223, 11.912], [8.833, 7.966, 11.334], [1.636, 8.898, 10.542], [10.346, 3.455, 6.595], [1.143, 9.414, 5.906], [1.637, 7.084, 17.435], [9.135, 9.554, 11.154], [4.306, 6.373, 6.039], [8.108, 4.556, 7.094], [7.948, 8.412, 7.727], [8.141, 2.042, 5.842], [7.714, 10.276, 11.51], [7.634, 2.594, 9.672], [0.282, 6.61, 10.395], [2.828, 6.79, 10.835], [5.521, 5.628, 11.752], [8.178, 8.204, 6.106], [6.308, 0.072, 10.74], [1.36, 10.481, 8.311], [1.685, 6.778, 5.912], [3.444, 1.951, 10.468], [6.256, 9.349, 9.689], [5.713, 3.608, 15.001], [8.206, 0.493, 6.396], [6.148, 6.028, 7.843], [8.077, 4.053, 12.148], [6.993, 0.261, 7.491], [8.954, 5.358, 11.741], [0.201, 7.122, 14.121], [1.627, 2.932, 8.44], [8.802, 3.104, 6.919], [9.878, 9.668, 9.724], [5.395, 8.51, 7.424], [6.852, 3.969, 9.345], [8.44, 2.831, 11.095], [4.915, 5.684, 10.221], [9.749, 0.4, 6.91], [2.838, 5.842, 6.566], [2.138, 2.837, 9.992], [9.186, 6.517, 10.647], [6.5, 4.316, 11.963], [6.639, 9.308, 8.159], [1.596, 1.596, 6.22], [2.39, 2.546, 16.537], [2.412, 4.269, 6.28], [6.764, 8.519, 14.696], [6.535, 1.458, 9.948], [9.667, 7.594, 5.917], [8.064, 9.692, 5.401], [3.334, 5.708, 9.751], [0.899, 9.18, 9.161], [7.376, 5.182, 8.411], [8.387, 6.113, 9.299], [3.079, 1.316, 15.788], [2.61, 4.363, 10.215], [4.531, 6.441, 21.787], [4.201, 8.191, 23.598], [3.052, 9.941, 23.172], [7.01, 4.691, 23.552], [4.012, 6.065, 15.568], [9.454, 8.194, 23.595], [7.053, 9.944, 21.593], [2.091, 9.603, 17.475], [0.389, 1.191, 22.066], [0.603, 5.557, 14.413], [5.646, 4.69, 22.074], [8.19, 4.546, 19.472], [3.056, 2.941, 23.17], [1.758, 4.696, 23.548], [3.016, 5.408, 19.143], [7.058, 6.435, 21.591], [6.031, 1.265, 19.986], [9.623, 9.706, 19.182], [4.529, 2.941, 21.779], [4.527, 9.944, 21.788], [9.78, 6.445, 21.782], [1.756, 1.191, 23.538], [9.453, 4.696, 23.599], [6.409, 9.852, 19.305], [4.14, 8.796, 15.726], [8.309, 6.442, 23.175], [5.644, 1.193, 22.077], [9.451, 1.187, 23.594], [8.307, 2.942, 23.181], [5.623, 0.874, 15.713], [1.803, 2.945, 21.586], [1.063, 2.797, 19.397], [5.48, 7.434, 16.206], [7.059, 2.942, 21.594], [2.323, 2.082, 18.117], [9.779, 2.945, 21.79], [10.35, 2.093, 13.481], [7.093, 4.474, 16.297], [9.773, 9.941, 21.777], [7.012, 8.191, 23.544], [1.248, 6.453, 19.406], [1.803, 9.938, 21.585], [1.808, 6.441, 21.586], [7.588, 2.547, 19.358], [7.426, 6.413, 19.445], [4.198, 1.196, 23.598], [4.092, 10.415, 16.72], [3.055, 6.44, 23.173], [3.038, 7.85, 19.823], [7.283, 10.185, 15.558], [2.507, 9.659, 19.543], [9.144, 10.478, 15.15], [0.585, 8.416, 19.941], [8.158, 0.561, 18.873], [0.394, 4.695, 22.071], [8.103, 8.49, 19.499], [1.76, 8.193, 23.542], [0.452, 4.668, 20.079], [10.136, 9.048, 17.432], [8.307, 9.941, 23.174], [7.009, 1.196, 23.553], [10.256, 3.82, 14.691], [6.349, 9.34, 17.287], [4.2, 4.687, 23.593], [0.393, 8.195, 22.067], [5.641, 8.192, 22.074], [1.036, 4.665, 17.812], [5.696, 7.97, 19.954], [5.69, 5.292, 19.907], [0.608, 0.827, 19.904], [4.446, 6.802, 17.824], [9.7, 2.767, 18.699], [6.84, 3.054, 17.63], [7.309, 1.179, 13.914], [0.833, 1.258, 12.222], [6.463, 6.874, 12.219], [6.942, 6.162, 17.413], [0.965, 2.832, 15.858], [5.721, 1.969, 14.286], [9.737, 4.684, 18.175], [4.875, 5.064, 14.4], [6.443, 6.015, 14.836], [4.279, 10.224, 18.794], [9.064, 0.857, 13.647], [1.001, 7.552, 12.76], [10.0, 10.426, 12.29], [4.399, 6.57, 19.626], [4.565, 2.113, 13.024], [9.086, 4.386, 16.339], [7.374, 7.164, 13.694], [3.011, 5.605, 17.193], [9.642, 6.419, 18.696], [3.292, 3.906, 16.574]]}, "structure_after_r2SCAN": {"cell_angstrom": [10.5, 10.5, 29.0], "elements": "O Si Si O O Si Si O O Si O O O O O O Si Si O O O O O Si O O O O O Si O O Si Si Si O O O O O Si O Si O O Si O Si O O O O O O Si Si Si O Si O Si O O O O O Si Si Si O O O O O Hf O O O O O Hf O Hf O Hf O O O O Hf O O O O O Hf O Hf Hf O Hf O O Hf Hf O O O O Hf O O Hf O O Hf Hf O Hf Hf O Hf Hf O O O Hf O O O O Hf O Hf O O Hf Hf O O O O O O O O Al O O O Al Ti Al O O Al O O Al O O Al Ti O O", "tags": "100010010110110111110011000011111010011100101100100110011100101100100111222212212121221211222221122221211212112212211212111111212112211222111111111111111111111111111", "positions_angstrom": [[0.9, 2.332, 10.881], [0.858, 0.258, 6.788], [0.683, 7.931, 6.44], [0.767, 7.976, 8.07], [8.353, 3.804, 13.711], [5.648, 7.048, 6.695], [1.409, 3.101, 6.853], [4.301, 5.317, 12.72], [6.904, 7.275, 5.642], [0.95, 8.302, 16.718], [9.058, 7.067, 13.976], [8.52, 2.298, 8.316], [2.386, 0.582, 12.449], [4.934, 0.018, 11.547], [2.857, 6.079, 8.16], [0.786, 8.023, 15.156], [1.425, 7.365, 11.18], [3.767, 1.155, 11.854], [8.838, 7.924, 11.314], [1.613, 8.867, 10.545], [10.346, 3.455, 6.595], [1.143, 9.414, 5.906], [1.546, 6.879, 17.326], [9.129, 9.507, 11.125], [4.306, 6.373, 6.039], [8.108, 4.556, 7.094], [7.948, 8.412, 7.727], [8.141, 2.042, 5.842], [7.715, 10.241, 11.511], [7.623, 2.585, 9.661], [0.281, 6.549, 10.351], [2.835, 6.769, 10.801], [5.501, 5.592, 11.682], [8.178, 8.204, 6.106], [6.308, 0.049, 10.736], [1.36, 10.481, 8.311], [1.685, 6.778, 5.912], [3.423, 1.883, 10.411], [6.274, 9.327, 9.69], [5.644, 3.486, 14.906], [8.206, 0.493, 6.396], [6.148, 6.028, 7.843], [8.046, 4.016, 12.123], [6.993, 0.261, 7.491], [8.942, 5.311, 11.72], [0.165, 6.994, 14.042], [1.627, 2.932, 8.44], [8.802, 3.104, 6.919], [9.867, 9.653, 9.7], [5.395, 8.51, 7.424], [6.852, 3.969, 9.345], [8.43, 2.8, 11.084], [4.918, 5.659, 10.153], [9.749, 0.4, 6.91], [2.838, 5.842, 6.566], [2.136, 2.814, 9.979], [9.192, 6.474, 10.631], [6.473, 4.279, 11.935], [6.639, 9.308, 8.159], [1.596, 1.596, 6.22], [2.308, 2.361, 16.427], [2.412, 4.269, 6.28], [6.725, 8.408, 14.619], [6.531, 1.442, 9.955], [9.667, 7.594, 5.917], [8.064, 9.692, 5.401], [3.333, 5.679, 9.725], [0.899, 9.18, 9.161], [7.376, 5.182, 8.411], [8.383, 6.108, 9.29], [2.955, 1.117, 15.662], [2.639, 4.327, 10.219], [4.441, 6.2, 21.668], [4.111, 7.95, 23.479], [2.963, 9.7, 23.053], [6.92, 4.45, 23.433], [3.943, 5.904, 15.454], [9.364, 7.953, 23.476], [6.963, 9.704, 21.474], [2.003, 9.402, 17.39], [0.299, 0.951, 21.947], [0.59, 5.436, 14.345], [5.556, 4.45, 21.955], [8.116, 4.325, 19.4], [2.966, 2.7, 23.051], [1.668, 4.456, 23.429], [2.94, 5.207, 19.004], [6.969, 6.194, 21.472], [5.946, 1.049, 19.861], [9.528, 9.482, 19.082], [4.439, 2.7, 21.66], [4.437, 9.703, 21.669], [9.69, 6.204, 21.663], [1.666, 0.951, 23.419], [9.364, 4.456, 23.48], [6.311, 9.633, 19.182], [4.061, 8.631, 15.603], [8.219, 6.201, 23.056], [5.554, 0.953, 21.958], [9.362, 0.946, 23.475], [8.217, 2.702, 23.061], [5.513, 0.717, 15.612], [1.713, 2.704, 21.467], [0.957, 2.56, 19.273], [5.413, 7.292, 16.089], [6.969, 2.701, 21.475], [2.249, 1.887, 18.005], [9.689, 2.705, 21.671], [10.277, 2.013, 13.413], [7.061, 4.332, 16.134], [9.683, 9.701, 21.658], [6.922, 7.95, 23.425], [1.17, 6.221, 19.289], [1.713, 9.698, 21.466], [1.718, 6.2, 21.467], [7.492, 2.342, 19.2], [7.348, 6.188, 19.33], [4.108, 0.955, 23.479], [3.987, 10.239, 16.602], [2.966, 6.2, 23.054], [2.96, 7.625, 19.726], [7.216, 10.077, 15.487], [2.437, 9.429, 19.44], [9.073, 10.344, 15.063], [0.496, 8.182, 19.828], [8.066, 0.339, 18.741], [0.304, 4.455, 21.952], [8.008, 8.266, 19.379], [1.67, 7.953, 23.423], [0.373, 4.428, 19.967], [10.042, 8.816, 17.342], [8.217, 9.7, 23.055], [6.92, 0.955, 23.434], [10.215, 3.718, 14.62], [6.25, 9.157, 17.179], [4.11, 4.446, 23.474], [0.303, 7.954, 21.948], [5.552, 7.952, 21.955], [0.94, 4.462, 17.71], [5.609, 7.739, 19.839], [5.597, 5.067, 19.778], [0.515, 0.593, 19.787], [4.373, 6.616, 17.698], [9.601, 2.541, 18.578], [6.819, 2.885, 17.461], [7.259, 1.103, 13.881], [0.802, 1.192, 12.175], [6.45, 6.832, 12.135], [6.876, 5.972, 17.301], [0.878, 2.675, 15.784], [5.649, 1.845, 14.219], [9.655, 4.472, 18.08], [4.819, 4.93, 14.278], [6.382, 5.902, 14.718], [4.191, 10.008, 18.689], [9.011, 0.758, 13.583], [0.966, 7.453, 12.704], [10.002, 10.35, 12.26], [4.32, 6.352, 19.488], [4.499, 2.065, 12.967], [9.046, 4.238, 16.247], [7.346, 7.069, 13.617], [2.958, 5.423, 17.059], [9.56, 6.203, 18.616], [3.224, 3.714, 16.455]]}, "run_times": ["melt and quench of 2 cells with the learned potential PET-MAD, 64 runs (165 atoms): 2,324 to 6,083 s each on 4 vCPUs (AMD EPYC, Intel Xeon).", "r²SCAN relaxation, 128 runs (165 atoms): 109 to 715 s each on 16 vCPUs (AMD EPYC, Intel Xeon).", "HSE06 single point, 4 runs (165 atoms): 461 to 932 s each on 16 vCPUs (AMD EPYC, Intel Xeon)."]}